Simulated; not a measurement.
{"formula": "Ca2Ir2Si2B", "space_group": "C2/m", "property": "Mössbauer parameters", "of": {"nucleus": "193Ir"}, "method": {"name": "r²SCAN", "program": "dft", "known_error": "These runs use's own PAW data, which differ from the ground state's."}, "notes": ["Spin–orbit coupling is left out, which can move the gradients at and beside Ir. In our tests it moved some heavy elements' by next to nothing, and Bi's in Bi₂Se₃ by over half.", "Where the asymmetry is near 1, the signs and Vzz's axis say little."], "caution": "The crystal's structure or ground state is in some doubt; see the notes after the results.", "values": {"sites": {"Ir": {"isomer_shift_mm_per_s": 0.99, "quadrupole_splitting_mm_per_s": 1.11, "Vzz_1e21_V_per_m2": 6.3, "asymmetry": 0.95, "Vzz_axis": "along c"}}}, "structure": {"cell": {"a": 11.144, "b": 4.167, "c": 7.121, "beta": 131.45}, "sites": [["Ca", "4i", 0.4309, 0, 0.696], ["Ir", "4i", 0.2093, 0, 0.1004], ["Si", "4i", 0.1513, 0, 0.711], ["B", "2a", 0, 0, 0]], "relaxed_in": "r²SCAN", "starting_structure": "a guess, made by putting other elements into a known structure and scaling its cell"}, "ground_state": {"method": "r²SCAN", "program": "dft", "energy_above_hull_meV_per_atom": 0, "magnetic_order": "none"}, "notes_on_the_results": {"notes": ["The parameters are for atoms at rest. Velocities are for the γ ray of 73 keV. The splitting has the sign of eQVzz, for the ground level's tabulated quadrupole moment Q of +751 mb (Stone, IAEA, INDC(NDS)-0833, 2021).", "By Löwdin's projections in the DFT code, Ir's d orbitals hold 7.99 electrons, and dxy + dx²−y² − (dxz + dyz)/2 − dz² is +0.02, with z along the axis of Vzz. These counts move charge from anions to cations, so they compare only between sites with like neighbours, and to about 0.03 electron. A positive imbalance makes Vzz more positive, but uneven p orbitals, which aren't counted, often outweigh it.", "The isomer shift is against Ir metal, from the density at the nucleus by a straight line that is fitted to the measured shifts of 7 sites. So few sites make the known error itself unsure, and five of them are complex ions, which we calculated in salts of our own choice.", "The remaining notes are on the crystal's structure and ground state.", "The crystal's relaxation moved far from the starting structure."]}, "run_times": {"this_property": ["r²SCAN single point with electric field gradients (7 atoms, 3,200 k-points): 3.0 min on 4 vCPUs (Intel Xeon).", "r²SCAN single point with electric field gradients on a coarser k-mesh as a check (7 atoms, 1,512 k-points): 58 s on 4 vCPUs (Intel Xeon).", "r²SCAN single point (7 atoms, 720 k-points): 9 s on 16 vCPUs (AMD EPYC).", "Together these used 18 vCPU-minutes."]}}